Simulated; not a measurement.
{"formula": "LaSn2Te4", "space_group": "Cmcm", "property": "Bader charges", "method": {"name": "r²SCAN+rVV10, with Bader's analysis of the density", "program": "our DFT code", "known_error": "In our tests on over 100 crystals, our DFT code's and VASP's mean charges of an element differed by 0.01 e in the median, and by about 0.3 e at most, in perchlorates, where our DFT code's match a calculation with all the electrons."}, "notes": ["Sites are numbered by element in the order of the structure's list, and are given only where an element's atoms differ by 0.05 e or more.", "A Bader charge is not an oxidation state: in a salt it's usually smaller, and in an alloy it also counts how the atoms share the space.", "Our own script averages the atoms' charges, and gives any maximum of the density on a bond between two like atoms of a non-metal or metalloid to those atoms.", "Electrons between the atoms, as in an electride, count as an atom's unless the density has a maximum there.", "The values leave out spin–orbit coupling."], "structure": {"cell": {"a": 4.38, "b": 14.453, "c": 14.675}, "sites": [["La", "4c", 0, 0.1044, 0.25], ["Sn", "8f", 0, 0.3649, 0.0603], ["Te", "4a", 0, 0, 0], ["Te", "4c", 0, 0.4446, 0.25], ["Te", "8f", 0, 0.2777, 0.6265]], "relaxed_in": "r²SCAN+rVV10", "starting_structure": "a calculated one from the Alexandria database"}, "values": {"mean_charges_e": {"La": 1.7, "Sn": 0.77, "Te": -0.81}, "charges_of_unlike_sites_e": {"Te1": -0.77, "Te2": -0.86, "Te3": -0.81}, "mean_basin_volumes_Å3": {"La": 24.4, "Sn": 23.7, "Te": 40.1}}, "ground_state": {"method": "r²SCAN+rVV10", "program": "our DFT code", "energy_above_hull_meV_per_atom": 93, "magnetic_order": "none"}, "run_times": {"this_property": ["Our DFT code, r²SCAN+rVV10 single point with Bader charges (14 atoms, 192 k-points): 39 s on 16 vCPUs (Intel Xeon)."]}}